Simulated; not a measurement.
{"property": "capture of carriers at a defect's level", "host": "α-quartz SiO₂", "formula": "SiO2", "space_group": "P3_221", "defect": "F on a site of O next to P on a site of Si", "symbol": "F_O–P_Si", "level": "(+2/+1)", "method": "Every value is calculated by DFT, and not measured, in our plane-wave PAW DFT code. Each is under its method's name: the screened hybrid HSE06; DD-r²SCAN, which is r²SCAN with a share of 1/ε∞ = 0.417 of unscreened exact exchange; the middle-range hybrid HISS; or plain r²SCAN, whose gap is too narrow. The cell has 144 sites, on r²SCAN's lattice, with one mean-value k-point and smooth cutoffs centred on 510 eV (HSE06 and HISS) and 570 eV (DD-r²SCAN and r²SCAN). Each charge's start came from a search of many sites, shapes and spins in r²SCAN and HSE06, on an earlier build. HSE06 relaxed those starts. To find two states that a downhill path joins, one charge's structure is then given the other charge and relaxed. Each method relaxed both states at those spins, and followed each along the line through the minima, with closed shells kept unpolarised. Lower electronic states were searched for at both minima's structures, and not at the other points. The points take a looser SCF tolerance than the default, which moved a test's energy by under 0.2 meV. Where the carrier leaves its orbital on the defect, the difference of the two curves is extended as a straight line. Levels have Kumagai and Oba's correction (Phys. Rev. B 89, 195205), and count from that method's own band edges. The ions beyond the cell are added, as a second vibration that a point charge displaces, to the relaxation energies, Huang–Rhys factors, light, barriers and cross-sections. Cross-sections follow Alkauskas, Yan and Van de Walle (Phys. Rev. B 90, 075202), on each method's anharmonic curves. All take HSE06's electron–phonon coupling with the bands within 26 meV of the edge, uncorrected for the cell's charge, and a point charge's Sommerfeld factor at HSE06's harmonic mean mass. That analysis is by our own code. There is no spin–orbit coupling, dispersion term, vibrational entropy or narrowing of the gap by vibrations.", "lab_check": {"result": "This kind missed most of the marks that were set before it was compared with measurements. Only its levels passed. The figures are HSE06's, mostly for Si, Ge and GaN, and no gate oxide or silicon nitride was checked.", "levels": "Passed in HSE06 and DD-r²SCAN, and missed in the other two. 55 of 57 were found, and missed by 0.13 eV on average (10% of the gap), and by up to 0.67. DD-r²SCAN's missed by 0.13, HISS's by 0.18 and r²SCAN's by 0.28. Differences within a host missed by 0.14 eV, which is 90% of their mean size, though those over 0.2 eV had the right sign in 93% of pairs. The only three in oxides (Ga₂O₃ and ZnO) were all about 0.4 eV too shallow (34 to 71% of their depth). HSE06's gaps of GaN and AlN are 8% too narrow, and the other hybrids' 5 to 16% too wide. Oxides' gaps may be further off.", "relaxation_energies": "Missed. 20 were too large by 0.17 eV on average (53% of the measured mean), as an offset and not a factor, and the other hybrids' were larger still. In GaN about 0.07 eV of that comes from how the measured ones are defined. Changes within a host were good to 28%, and those over 0.1 eV had the right sign in 96% of pairs. Ten phonon energies were 37% too low, largely as they leave out the ions beyond the cell.", "light": "Missed. All 16 energies were too low, by 0.45 eV on average (17%; DD-r²SCAN's missed by 12% and HISS's by 11%) and by up to 1.3 in ZnO, though changes over 0.2 eV within a host all had the right sign. Ten widths in GaN were within 11% on average, but their order was unreliable.", "cross_sections": "Missed badly. 30 of 44 got a value. The 16 that release under three times their relaxation energy were off by a median factor of 10, and by up to 10⁵. The other 14 were off by a median factor of about 6,000, and by up to 10¹⁰ or more, nearly all too low, as were all 7 at attractive centres.", "barriers": "Missed. The cross-sections' own had a value for only 11, which missed by 0.02 eV on average, or as much as their size. Of the 16 classical barriers on the curves, 8 were under 0.1 eV, and the rest were 0.12 to 2.3 eV. So a high barrier or a small cross-section here doesn't show that the real capture is slow."}, "known_error": "A random sample, of 69 levels of 25 defects, was repeated in HSE06 in a cell about twice as large, at one k-point. In gaps over 2 eV the levels moved by 0.3% of the gap on average, the relaxation energies by 1.5% of their mean and the barriers by 5% of theirs. In narrower gaps those were 1.3%, 7% and 27%, the last mostly in a few cases. Cross-sections typically moved under twofold, but at worst by over 10⁵ (in Ge). By the later, fuller set of those repeats, about one in nine distances between the minima, and one in seven Huang–Rhys factors, moved by 10% or more. Searching 26 crossings in all coordinates changed their barriers by about 20% of their mean, and lowered 5 by over 0.1 eV. In a small cell, VASP's HSE06 repeated 172 sums of the two relaxation energies to 0.3% of their mean in the wider gaps, and to 0.5% in the narrower. In one more it ended in another electronic state, and was 55% higher. A barrier that rests on an extended curve is rough. Searching 61 defects again, with three times the random moves, found a lower state at 7 of their 183 stable charges (4%).", "definitions": "Q is the mass-weighted distance along the straight line from the higher charge's minimum (x = 0) to the lower's (x = 1). A charge's relaxation energy is its energy at the other's structure above its own minimum. Its phonon energy is from the cell's curvature along Q about that minimum, and its Huang–Rhys factor counts the phonons in its relaxation. A barrier on the curves is the least classical energy at which the two states meet, with the carrier at its band's edge. Tunnelling or a crossing off the line can make a real activation energy far lower, and a repulsive centre's field adds to it. Marcus's is (released − λ)²/4λ, for the mean relaxation energy λ, where the two are within twofold. A capture is inverted if it releases more than the final charge's relaxation energy. Light's energies are vertical ones, between the level and that band's edge. They're given where they lie in the gap and both charges keep the carrier on the defect, and don't show that it glows. A width is at half height, for a Gaussian. It takes one vibration along the line for all those in the cell, and so is narrower than they would give wherever soft and stiff ones both take part. A cross-section is for direct capture by many phonons alone, into one final structure, and is the coefficient over √(3kT/m), with the density-of-states mass. It leaves out capture through excited or hydrogen-like states, other vibrations, Auger capture and light, so a real one can be far larger. The carrier is taken to be in its band, though many oxides trap holes by themselves. A host's atom between the sites, with an empty site beside it, has sometimes just swung aside by about 1 Å, with its bonds whole. A small v is a vacancy.", "notes_with_values_in_HSE06_unless_they_name_another_method": ["Some of these results are doubtful; see the notes after them."], "band_gap_eV": {"HSE06": 7.82, "DD-r²SCAN": 10.58, "HISS": 8.97, "r²SCAN": 6.61}, "level_above_valence_band_eV": {"HSE06": 4.91, "DD-r²SCAN": 6.56, "HISS": 5.67, "r²SCAN": 3.94}, "distance_between_the_minima_u½Å": {"HSE06": 8.98, "DD-r²SCAN": 9.83, "HISS": 9.59, "r²SCAN": 8.86}, "longest_move_of_an_atom_Å": {"HSE06": 0.75, "DD-r²SCAN": 0.79, "HISS": 0.77, "r²SCAN": 0.74}, "part_of_each_relaxation_energy_from_ions_beyond_the_cell_eV": 0.33, "states": [{"charge": 2, "net_spin_μB": 0, "structure_in_HSE06": "One Si lies between the sites, with 4 O at 1.58 to 1.81 Å. One F lies 0.32 Å from a 2-fold site of O, with 1 P at 1.52 Å and 3 O at 2.41 to 2.45 Å. One P lies on a 4-fold site of Si, with 3 O at 1.50 to 1.51 Å and 1 F at 1.52 Å. A 4-fold site of Si is empty, 1.41 Å from the Si, 1.92 Å from the F and 3.24 Å from the P.", "relaxation_energy_eV": {"HSE06": 2.98, "DD-r²SCAN": 3.22, "HISS": 3.19, "r²SCAN": 2.85}, "phonon_energy_meV": {"HSE06": 33, "DD-r²SCAN": 34, "HISS": 33, "r²SCAN": 33}, "Huang_Rhys_factor": {"HSE06": 83.0, "DD-r²SCAN": 88.0, "HISS": 89.0, "r²SCAN": 80.0}}, {"charge": 1, "net_spin_μB": 1, "structure_in_HSE06": "One F lies 0.33 Å from a 2-fold site of O, with 1 P at 1.51 Å, 6 O at 2.37 to 2.87 Å and 1 Si at 2.87 Å. One P lies on a 4-fold site of Si, with 1 F at 1.51 Å and 3 O at 1.51 Å. Those two atoms are 1.51 Å apart.", "relaxation_is_a_rough_one_from_an_extended_curve_in": "HSE06, DD-r²SCAN, HISS and r²SCAN", "relaxation_energy_eV": {"HSE06": 3.29, "DD-r²SCAN": 4.15, "HISS": 3.97, "r²SCAN": 3.05}, "phonon_energy_meV": {"HSE06": 18, "DD-r²SCAN": 18, "HISS": 18, "r²SCAN": 18}, "Huang_Rhys_factor": {"HSE06": 160.0, "DD-r²SCAN": 220.0, "HISS": 210.0, "r²SCAN": 150.0}}], "electron_capture": {"reaction": "F_O–P_Si(+2) + e⁻ → F_O–P_Si(+1)", "centre": "attractive", "energy_released_eV": {"HSE06": 2.92, "DD-r²SCAN": 4.02, "HISS": 3.3, "r²SCAN": 2.66}, "barrier_rests_on_an_extended_curve_in": "HSE06, DD-r²SCAN, HISS and r²SCAN", "barrier_on_the_curves_eV": {"HSE06": 0.02, "DD-r²SCAN": 0.0, "HISS": 0.05, "r²SCAN": 0.03}, "Marcus's_barrier_eV": {"HSE06": 0.0, "DD-r²SCAN": 0.01, "HISS": 0.01, "r²SCAN": 0.01}, "absorbed_light_that_frees_the_carrier_eV": {"HSE06": 5.9, "DD-r²SCAN": 7.24, "HISS": 6.49, "r²SCAN": 5.52}, "doubts_on_the_cross_section": "A value over 8.7e-14 cm² passes what s-wave scattering allows at 300 K, so it only shows that the capture is very fast.", "direct_multiphonon_cross_section_at_300_K_cm²": {"HSE06": 1.1e-12, "DD-r²SCAN": 2.2e-12, "HISS": 3.8e-13, "r²SCAN": 1e-12}, "its_range_among_the_hybrids_in_decades": 0.8, "in_HSE06": {"coupling_eV_per_u½Å": 0.02, "coupling_taken_at": "F_O–P_Si(+1)", "Sommerfeld_factor_at_300_K": 51.0, "coefficient_at_300_K_cm³_per_s": 1.8e-05, "cross_section_cm²": {"150 K": 2.1e-12, "450 K": 7.3e-13}, "its_activation_energy_near_300_K_eV": -0.03}}, "hole_capture": {"reaction": "F_O–P_Si(+1) + h⁺ → F_O–P_Si(+2)", "centre": "repulsive", "energy_released_eV": {"HSE06": 4.91, "DD-r²SCAN": 6.56, "HISS": 5.67, "r²SCAN": 3.94}, "barrier_on_the_curves_eV": {"DD-r²SCAN": "not found, as the level stops moving", "HISS": "not found, as the level stops moving"}, "Marcus's_barrier_eV": {"HSE06": 0.25, "DD-r²SCAN": 0.56, "HISS": 0.31, "r²SCAN": 0.08}, "emitted_light_eV": {"HSE06": 1.93, "DD-r²SCAN": 3.34, "HISS": 2.49, "r²SCAN": 1.09}, "its_width_at_0_K_eV": {"HSE06": 0.56, "DD-r²SCAN": 0.55, "HISS": 0.56, "r²SCAN": 0.56}, "doubts_on_the_cross_section": "A point charge overstates the repulsion of so heavy or weakly screened a carrier.", "direct_multiphonon_cross_section_at_300_K_cm²": {"HSE06": "under 1e-24", "r²SCAN": "under 1e-24"}, "in_HSE06": {"coupling_eV_per_u½Å": 0.0065, "coupling_taken_at": "F_O–P_Si(+1)", "Sommerfeld_factor_at_300_K": 4.2e-10}}, "agreement_between_methods": {"the_level_lies": {"in the gap's upper half": "HSE06, DD-r²SCAN, HISS and r²SCAN"}, "the_lower_barrier_on_the_curves_is": {"the electron's": "HSE06 and r²SCAN"}, "the_electron's_capture_is": {"not inverted": "HSE06, DD-r²SCAN, HISS and r²SCAN"}, "the_hole's_capture_is": {"inverted": "HSE06, DD-r²SCAN, HISS and r²SCAN"}, "range_of_λ_among_the_hybrids_as_percent_of_its_mean": 16}, "atoms_in_HSE06": {"orbital_that_takes_the_carrier": "By Löwdin's projections at x = 0.43 and one k-point, which can make like atoms differ, it has 55% on Si1 (mostly s), 11% on O7 (mostly p), 7% on O4 (mostly p) and 6% on O5 (mostly p), and 2% on the half of the atoms that is furthest from the defect.", "bonds_and_near_distances_that_change_most_Å_from_+2_to_+1": ["Si1–O7 1.812 → 2.887", "Si3–O7 1.771 → 1.608", "Si2–O7 1.769 → 1.608", "O5–Si1 1.581 → 1.632", "Si1–O6 1.595 → 1.643", "Si1–O4 1.579 → 1.620"], "columns": "atom | place at x = 0, in Å from the defect's middle | move to x = 1, in Å | moments at x = 0 and 1, in μB | Bader charges likewise", "nearest_atoms": ["Si1 | -1.29 1.23 -1.49 | 0.12 -0.26 0.39 | 0.00 0.58 | 3.33 2.55", "F1 | 0.69 -0.23 0.75 | 0.02 -0.02 -0.08 | 0.00 0.00 | -0.82 -0.82", "P1 | 1.05 -1.59 1.32 | 0.04 0.03 0.00 | 0.00 0.00 | 3.98 3.97", "O1 | 2.39 -1.43 1.98 | 0.06 0.14 -0.09 | 0.00 0.00 | -1.63 -1.62", "O2 | -0.02 -1.97 2.31 | 0.08 0.08 0.06 | 0.00 0.00 | -1.62 -1.62", "O3 | 1.09 -2.53 0.13 | 0.00 -0.07 0.09 | 0.00 0.00 | -1.61 -1.62", "O4 | -1.65 1.87 -0.09 | 0.39 -0.38 0.52 | 0.00 0.08 | -1.67 -1.67", "O5 | -1.69 -0.30 -1.57 | 0.29 -0.34 0.41 | 0.00 0.07 | -1.66 -1.67", "O6 | 0.22 1.42 -1.94 | 0.09 -0.15 0.20 | 0.00 0.07 | -1.66 -1.67", "O7 | -2.22 2.21 -2.71 | -0.35 0.14 -0.53 | 0.00 0.07 | -1.70 -1.69", "Si2 | -3.89 2.60 -2.28 | -0.06 -0.01 -0.17 | 0.00 0.03 | 3.33 3.35", "Si3 | -1.39 2.84 -4.14 | -0.08 0.06 -0.13 | 0.00 0.01 | 3.33 3.35"]}, "curves_in_HSE06": {"columns": "x | Q in u½Å | the cell's energy in eV above its own minimum, of F_O–P_Si(+2) | of F_O–P_Si(+1). Brackets mark a point that the curve leaves out, as one charge's electrons are changing their state there or before it, and a dash one that wasn't obtained.", "points": ["-0.37 | -3.35 | 2.671 | (4.695)", "-0.30 | -2.68 | 1.457 | (3.498)", "-0.21 | -1.93 | 0.637 | (2.690)", "-0.15 | -1.32 | 0.263 | (2.321)", "0.00 | 0.00 | 0.000 | (2.033)", "0.14 | 1.28 | 0.148 | (1.985)", "0.29 | 2.57 | 0.478 | 1.629", "0.43 | 3.85 | 0.882 | 1.074", "0.57 | 5.13 | 1.312 | 0.598", "0.71 | 6.41 | 1.749 | 0.262", "0.86 | 7.70 | 2.192 | 0.065", "1.00 | 8.98 | 2.649 | 0.000", "1.21 | 10.86 | 3.379 | 0.141", "1.43 | 12.85 | 4.302 | 0.613", "1.64 | 14.76 | 5.419 | 1.421", "1.85 | 16.66 | 6.845 | 2.626"]}, "host_crystal": {"primitive_cell_Å": ["4.9192 0.0000 0.0000", "-2.4596 4.2602 0.0000", "0.0000 0.0000 5.4160"], "supercell_matrix": [[-2, 1, 0], [-2, -3, 0], [2, 1, 2]], "nearest_image_Å": 13, "means_over_directions_in_r²SCAN": {"optical_permittivity": 2.4, "static_permittivity": 4.5, "mean_longitudinal_optical_phonon_meV": 124}, "masses_of_one_band_and_valley_in_HSE06": {"electron": {"density_of_states": 0.49, "harmonic_mean": 0.49}, "hole": {"density_of_states": 4.2, "harmonic_mean": 3.0}}}, "notes_on_the_results": {"notes_with_values_in_HSE06_unless_they_name_another_method": ["This F_O–P_Si(+1) lies 1.26 eV above the lowest that was found at that charge, and so is metastable. The level between the two charges' lowest states is at 3.65 eV from the valence band's edge.", "F_O–P_Si(+1) is never the lowest charge (a negative U), by at least 0.44 eV: +2 and 0 are equal at 3.21 eV from the valence band's edge.", "In the search for starts this pair at +2 lay above its separated parts at every Fermi level, so there it isn't bound, and would last only while they can't move.", "In HSE06, DD-r²SCAN, HISS and r²SCAN the charge correction of F_O–P_Si(+2) is large or fits poorly, so the level is less sure.", "In HSE06, DD-r²SCAN, HISS and r²SCAN an atom moves by over 0.6 Å, so one straight vibration describes the change only roughly.", "In DD-r²SCAN and HISS the level stops moving along the line before it reaches the valence band. An excited state, which an extended curve may follow, or other motions could still take it there, so this doesn't show that holes are captured slowly.", "A level that involves a strongly relaxed state can depend on the cell. "]}, "run_times": ["HSE06 relaxation and search for lower electronic states in our DFT code, 4 runs (144 atoms): 19 to 29 s each on one H100.", "HSE06 in our DFT code: both charges' relaxations, the points of both curves, and the searches for lower electronic states (144 atoms): 148 s on one H100.", "HSE06 relaxation of the perfect supercell, and band edges in the primitive cell, in our DFT code (144 atoms): 15 s on one H200.", "HSE06 electron–phonon couplings with the band edges in our DFT code (144 atoms): 74 s on one H100.", "DD-r²SCAN in our DFT code: both charges' relaxations, the points of both curves, and the searches for lower electronic states (144 atoms): 238 s on one H100.", "DD-r²SCAN relaxation of the perfect supercell, and band edges in the primitive cell, in our DFT code (144 atoms): 16 s on one H200.", "HISS in our DFT code: both charges' relaxations, the points of both curves, and the searches for lower electronic states (144 atoms): 239 s on one H100.", "HISS relaxation of the perfect supercell, and band edges in the primitive cell, in our DFT code (144 atoms): 24 s on one H200.", "r²SCAN in our DFT code: both charges' relaxations, the points of both curves, and the searches for lower electronic states (144 atoms): 671 s on 32 vCPUs (Intel Xeon 6975P-C).", "r²SCAN relaxation of the perfect supercell, and band edges in the primitive cell, in our DFT code (144 atoms): 10 s on 32 vCPUs (AMD EPYC)."]}